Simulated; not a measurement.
{"formula": "C2H5Cd2N5O8S2", "space_group": "P-1", "property": "refractive index and optical absorption", "method": {"name": "r²SCAN+rVV10 by independent particles, moved to HSE06's gap, without excitons, local fields, phonons or spin–orbit coupling", "program": "dft", "known_error": "In our tests on 54 crystals with direct gaps over 1.2 eV, it missed the refractive index measured below the gap by 3% on average, while Abbe numbers were about a quarter too high, and absorption near the edge was often only half the measured."}, "notes": ["Local fields, which are strong in a molecule or a molecular ion, would lower the index most along its bonds, and can halve the birefringence, though they hardly changed a carbonate's.", "The remaining notes are on the crystal's structure and ground state.", "The gap in r²SCAN+rVV10 is typically 20 to 30% too narrow, by our tests."], "structure": {"cell": {"a": 6.623, "b": 9.181, "c": 9.653, "alpha": 65.75, "beta": 72.8, "gamma": 70.84}, "sites": [["Cd", "2i", 0.1301, 0.2143, 0.3972], ["Cd", "2i", 0.3258, 0.3976, 0.6612], ["C", "2i", 0.2448, 0.0946, 0.9769], ["C", "2i", 0.2434, 0.3044, 0.0245], ["O", "2i", 0.0153, 0.7595, 0.3551], ["O", "2i", 0.046, 0.5006, 0.3319], ["O", "2i", 0.1957, 0.963, 0.5727], ["O", "2i", 0.2386, 0.6772, 0.6358], ["O", "2i", 0.2694, 0.6828, 0.1431], ["O", "2i", 0.3426, 0.5372, 0.4009], ["O", "2i", 0.4863, 0.8226, 0.4169], ["O", "2i", 0.4909, 0.2312, 0.3188], ["N", "2i", 0.1864, 0.0629, 0.1297], ["N", "2i", 0.1834, 0.1978, 0.1618], ["N", "2i", 0.26, 0.9936, 0.9049], ["N", "2i", 0.258, 0.4568, 0.9972], ["N", "2i", 0.2825, 0.2462, 0.9075], ["H", "2i", 0.1155, 0.9719, 0.2114], ["H", "2i", 0.263, 0.8741, 0.9707], ["H", "2i", 0.2389, 0.4933, 0.0866], ["H", "2i", 0.3338, 0.0206, 0.7924], ["H", "2i", 0.3594, 0.5086, 0.9011], ["S", "2i", 0.1687, 0.6239, 0.3055], ["S", "2i", 0.3619, 0.8079, 0.5757]], "relaxed_in": "r²SCAN+rVV10", "starting_structure": "a measured one from the Crystallography Open Database"}, "values": {"refractive_index_at_long_wavelengths": 1.71, "electronic_permittivity": 2.92, "refractive_index_at_589_nm": 1.73, "refractive_index_at_589_nm_by_polarisation": {"at 22° from a": 1.63, "nearly perpendicular to the ab plane": 1.77, "at 8° from b": 1.78}, "birefringence_at_long_wavelengths": 0.144, "birefringence_at_589_nm": 0.154, "abbe_number": 52, "onset_of_direct_absorption_at_1_per_μm_eV": 5.71, "onset_above_band_gap_eV": 1.54, "onset_of_direct_absorption_at_10_per_μm_eV": 5.91, "direct_absorption_at_589_nm_per_μm": 0, "efficiency_of_an_ideal_solar_cell_0.5_μm_thick_by_direct_absorption_percent": 0.0}, "ground_state": {"method": "r²SCAN+rVV10", "program": "dft", "energy_above_hull_meV_per_atom": 81, "magnetic_order": "none"}, "notes_on_the_results": {"notes": ["Every transition is moved up by 1.04 eV, which makes the least direct gap 4.33 eV, as in HSE06. The band gap in HSE06 is 4.18 eV, and without phonons nothing is absorbed between the two.", "The transition across r²SCAN+rVV10's least direct gap, at Γ, is forbidden or nearly so: its Kane energy 2|p|²/m is under 0.01 eV. The first transition at that point whose mean Kane energy is 1 eV or more lies 1.76 eV higher.", "Direct absorption that is under 1 per μm, but can still matter in a thick piece, begins at the least direct gap of 4.33 eV.", "Some polarisation reaches 1 per μm at 5.56 eV, and at 6.71 eV all of them do, a spread of 1.15 eV. The first polarisation lies at 39° from c and the last nearly perpendicular to the bc plane, 84° apart.", "Up to 11 eV, the mean ε₂, smoothed by 0.1 eV, has peaks of 1.4 at 6.2 eV, 2.0 at 7.5 eV and 2.4 at 9.9 eV.", "The onsets share the error of HSE06's gap. In our tests on crystals other than halides to which it gave 4 to 6 eV, HSE06 missed 14 measured band gaps by 0.4 eV on average, nearly always too narrow, and 28 edges of absorption by as much, either way."]}, "run_times": {"this_property": ["HSE06 single point with band energies (48 atoms, 12 k-points, bands at 6 k-points): 35 s on 16 vCPUs (AMD EPYC).", "r²SCAN+rVV10 single point with independent-particle optics (48 atoms, 45 k-points, 257 bands, k·p interpolation between the k-points): 64 s on 16 vCPUs (AMD EPYC).", "r²SCAN+rVV10 single point with independent-particle optics (48 atoms, 45 k-points, 1 k-point for the optics, 68 empty bands): 40 s on 16 vCPUs (AMD EPYC).", "Together these used 37 vCPU-minutes."]}}